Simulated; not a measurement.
{"formula": "La12Co6Al", "space_group": "Im-3", "property": "magnetocrystalline anisotropy and orbital moments", "method": {"name": "r²SCAN with spin–orbit coupling, in the projected form, by second variation, summed by tetrahedra", "program": "dft", "known_error": "On 20 ferromagnetic metals in our tests, given their measured structures and orders, it had the measured easy direction for 16 and the anisotropy constant within a factor of two for 10, but another order can reverse its sign. r²SCAN has no unique form for spins that can tilt. On 60 random magnets with small cells, in the DFT code but with smearing, older PAW data and coarser k-meshes, the spin–orbit part in its multicollinear form, which we trust less, differed from the projected form's by a median of 21%, and had the other sign for 6. In the projected form, second variation came within 10% of self-consistent runs for 56 of the 58 of those that had both."}, "notes": ["In the calculated order, spins are parallel out to 2.26 Å, and opposed in 2/3 of the Co–Co pairs at 4.11 Å. The real crystal's pattern can be another.", "The anisotropy is for 0 K, and includes the dipolar energy. We haven't tested the orbital moments against measurements.", "The remaining notes are on the crystal's structure and ground state.", "r²SCAN puts the magnetic metals Cr, Fe and Co too low in energy beside many of their compounds, so one that has been made can seem unstable, most of all where that element is among its competing phases.", "r²SCAN can give a metal moments that are too large, or that the real one lacks, and can choose the wrong order."], "caution": "The crystal's structure or ground state is in some doubt; see the notes after the results.", "structure": {"cell": {"a": 10.159}, "sites": [["La", "24g", 0, 0.1904, 0.3084], ["Co", "12e", 0.1113, 0, 0.5], ["Al", "2a", 0, 0, 0]], "relaxed_in": "r²SCAN", "starting_structure": "a calculated one from the Alexandria database"}, "values": {"anisotropy_constant_MJ_per_m3": 0.078, "anisotropy_energy_meV_per_magnetic_atom": 0.043, "easy_axis": "c", "hard_axis": "b", "direction_is_clear_of_the_k_point_error": true, "orbital_moments_μB": {"spins along c": {"La": -0.012, "Co": 0.045}, "spins along a": {"La": -0.007, "Co": 0.045}}}, "ground_state": {"method": "r²SCAN", "program": "dft", "energy_above_hull_meV_per_atom": 71, "magnetic_order": "ferrimagnetic", "kind_of_order_is_decided_in_this_method": false}, "notes_on_the_results": {"notes": ["Spin–orbit coupling is added to the collinear state by second variation. In r²SCAN the spin moments within atomic spheres are La 0.00 and −0.08; Co 0.97, 0.91 and −1.00 μB.", "The easiest direction is c. Spins along a cost 0.043 meV per magnetic atom more, and along b, the hardest, 0.058. The barrier between the first two is K = 0.078 MJ/m³, to within about 0.019 from the k-points and how they are summed. The order has less symmetry than the crystal, and these directions are for one of its domains.", "In meV per magnetic atom, the energy along a less that along c is made of +0.063 from spin–orbit coupling in second variation with smearing, −0.020 from removing the smearing and +0.000 from the dipolar fields between the atoms (without a sample's shape). Half the change in each element's spin–orbit energy is La +0.031, Co +0.031, Al +0.000. That splits what two elements cause together equally between them, and would add up to the first part if second order were exact.", "Orbital moments are means over a site's atoms, projected on orthogonalised (Löwdin) atomic orbitals, in second variation, and positive where parallel to the atom's spin.", "The dipolar part is summed over the spin density of the run without spin–orbit coupling. It leaves out each atom's field on itself, taking an atom to be all the points that lie nearest to it.", "In its projected form, r²SCAN sees the spin density only along the direction that is being tested, so a tilt of the spins away from that direction has no exchange field.", "The finest k-mesh has 1,000 points. The directions' energies are summed on it by tetrahedra, which have no smearing but converge more slowly with the k-mesh. The density, the spin and orbital moments and the elements' shares have a Gaussian smearing of 0.1 eV. The PAW data and the cutoff, of 561 eV, are the defaults of the DFT code.", "The remaining notes are on the crystal's structure and ground state.", "The magnetic order is undecided, since the lowest states are too close to rank with confidence.", "A non-collinear magnetic order, of which none was calculated, is likely to be lower."]}, "run_times": {"this_property": ["r²SCAN single point (19 atoms, 5×5×5 k-mesh, spin-polarised): 2.9 min on 8 vCPUs (Intel Xeon).", "NumPy and SciPy, dipolar sum over the spin density: 71 s on 8 vCPUs (Intel Xeon).", "r²SCAN single point with force-theorem magnetic anisotropy, continued from the converged state (19 atoms, 5×5×5 k-mesh, 10×10×10 k-mesh for the non-self-consistent bands, spin-polarised): 18 min on 8 vCPUs (Intel Xeon).", "Together these used 3.0 vCPU-hours."]}}